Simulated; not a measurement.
{"formula": "Ba2Mg6AgAl", "space_group": "R-3m", "property": "Bader charges", "method": {"name": "r²SCAN, with Bader's analysis of the density", "program": "our DFT code", "known_error": "In our tests on over 100 crystals, our DFT code's and VASP's mean charges of an element differed by 0.01 e in the median, and by about 0.3 e at most, in perchlorates, where our DFT code's match a calculation with all the electrons."}, "notes": ["A Bader charge is not an oxidation state: in a salt it's usually smaller, and in an alloy it also counts how the atoms share the space.", "Our own script averages the atoms' charges, and gives any maximum of the density on a bond between two like atoms of a non-metal or metalloid to those atoms.", "Electrons between the atoms, as in an electride, count as an atom's unless the density has a maximum there."], "values": {"mean_charges_e": {"Ba": 1.11, "Mg": 0.96, "Ag": -4.05, "Al": -3.93}, "mean_basin_volumes_Å3": {"Ba": 35.0, "Mg": 15.2, "Ag": 65.4, "Al": 70.6}}, "structure": {"cell": {"a": 7.271, "c": 19.471}, "sites": [["Ba", "6c", 0, 0, 0.21], ["Mg", "18h", 0.1402, 0.8598, 0.6145], ["Ag", "3a", 0, 0, 0], ["Al", "3b", 0, 0, 0.5]], "relaxed_in": "r²SCAN", "starting_structure": "a calculated one from the Alexandria database"}, "ground_state": {"method": "r²SCAN", "program": "our DFT code", "energy_above_hull_meV_per_atom": 70, "magnetic_order": "none"}, "run_times": {"this_property": ["Our DFT code, r²SCAN single point with Bader charges (10 atoms, 7×7×7 k-mesh): 35 s on 4 vCPUs (Intel Xeon)."]}}